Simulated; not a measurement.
{"material": "A free film of non-polar orthorhombic (Pbcn) Hf0.5Zr0.5O2 with (011) faces, 5 layers of cations thick, at its crystal's own lattice, bare", "series": ["A free film of non-polar orthorhombic (Pbcn) Hf0.5Zr0.5O2 with (011) faces, at its crystal's own lattice, bare. What changes is the thickness.", "A free film of Hf0.5Zr0.5O2 with faces that come from the fluorite cube's {110}, 5 layers of cations thick, at its crystal's own lattice, bare. What changes is the phase and its face.", "A free film of a compound in the phase non-polar orthorhombic (Pbcn) with (011) faces, 5 layers of cations thick, at its crystal's own lattice, bare. What changes is the compound."], "method": "Plane-wave PAW DFT in VASP 6.6.1, with static nuclei and a 600 eV cutoff, on a neutral periodic film of Zr5Hf5O20 with 14 Å of vacuum and a dipole correction. It was cut from the crystal's r²SCAN+rVV10 structure (indexed on a cell of 4.949, 5.694 and 5.209 Å at 90.0°, 90.0° and 90.0°), with a face of 4.949 × 7.717 Å at 90.0°. Hf and Zr fill alternate planes, which cross the film. Energies are on a 2×1 k-mesh that is shifted off Γ. Levels are on a 2×2 one with Γ, which can miss a band's edge, and so are HSE06's energies, as differences from r²SCAN+rVV10's. One-shot HSE06 is HSE06's energy and levels on r²SCAN+rVV10's orbitals, without self-consistency. There is no vibrational energy, substrate or electrode. The learned potential PET-MAD, with an electrostatic term of ours, relaxed 948 arrangements of a face on 2 cuts between the layers of cations, with the inside held, and then 20 whole films. It also relaxed 7 starts made from the forms that like films take at another thickness or strain, in a smaller cell or in a like compound, or from its own with Hf and Zr exchanged. With steps from PET-MAD, r²SCAN+rVV10 relaxed 2 structures, and this is the lowest that keeps the phase. The others ended -0.35 eV from it. No larger cell was searched, and no other phase unless this film or a like one fell into it. Every atom was free, with no symmetry. The other functionals' values are single points on that structure and on its crystal's. By our own marks, a film keeps its phase if at most a twentieth of its middle layers' bonds break, as few are new, and as vectors they lie within 0.35 Å of the crystal's on average. A bond that moves by over 1.2 Å counts as broken.", "known_errors": ["r²SCAN+rVV10's bare surface energies, as means over Wulff shapes, against 17 measured on oxides, nearly all by calorimetry on powders: 28% off on average (our mark is 25%), and 7 are too large in size; the changes between them are 79% off (mark 50%), and 37 of 49 go the right way. This missed our marks. The measurements disagree too: monoclinic ZrO2 has 3.45 J/m² by its heat of solution (Radha et al., 2009), and 1.93 by that of adsorbing water (Drazin and Castro, 2015).", "r²SCAN+rVV10's shifts of the outer atoms, against 18 from diffraction on TiO2, Al2O3, MgO and ZnO: 64% off on average (our mark is 40%), and 12 are too large in size; 16 of 18 have the right sign. This missed our marks.", "The crystals' ionisation energies in HSE06, one-shot or self-consistent, against 9 from photoemission on oxides and GaN: 7% off on average (our mark is 10%), and 3 are too large in size; the changes between them are 71% off (mark 50%), and 24 of 27 go the right way. This missed our marks.", "A search with twice the effort, from another seed, found a lower form, by over 0.02 J/m², in 0 of 40 bare films that keep their phase. The largest gain was 0.00 J/m², or 0% of their mean surface energy.", "The records give the forms so found, but a film with no such start may have missed as much.", "In PBEsol, Quantum ESPRESSO's energies for each area differ from VASP's by 1.1% on average, in 82 of our bare films.", "On average over the 306 of our bare Hf0.5Zr0.5O2 films that had both, one-shot HSE06 differs from self-consistent HSE06 by 0.2% in the energy for each area, +0.05 eV (+0.6%) in the ionisation energy and +0.13 eV (+2.4%) in the gap."], "doubts": ["Some of these results are doubtful; see the notes after them."], "thickness_at_the_crystal's_density_nm": 0.96, "r²SCAN+rVV10_phase": "Of the 30 bonds that its middle has as cut, it has broken 0, and it has made 0 new. As vectors they lie 0.14 Å from the crystal's. The coordination there is 5.7. So it keeps its phase. It is only metastable, as another film that was found lies 0.35 eV a cell (35 meV per cation) lower in r²SCAN+rVV10, at the same lattice. Of the 30 bonds that that one's middle has as cut, it has broken 0, and it has made 2 new. As vectors they lie 0.22 Å from the crystal's. The coordination there is 5.9. So it narrowly fails our marks, and is counted as having left its phase, though it may only be a distorted form of that. Of the compound's crystals that we calculated, each turned and strained to fit, the nearest to its middle is non-polar orthorhombic (Pbcn), with the atoms a root-mean-square 0.25 Å off, and the next is monoclinic (P2₁/c), at 0.36 Å. That is no close fit.", "energies": {"about": "The film's energy over that of its crystal, for the area of its two faces, so it's their mean.", "surface_energy_J_per_m2": {"r²SCAN+rVV10": 2.029, "r²SCAN": 1.807, "PBEsol": 1.672, "LDA": 1.899, "one-shot HSE06": 1.675, "HSE06": 1.67, "spread_as_percent_of_the_main_value": 18}, "the_compound's_usual_phase": "monoclinic (P2₁/c)", "the_film's_energy_over_that_phase's_crystal_meV_per_cation": {"r²SCAN+rVV10": 1099.4, "r²SCAN": 968.9, "PBEsol": 943.4, "LDA": 1099.6, "one-shot HSE06": 880.7, "HSE06": 880.5}, "its_own_crystal's_part_of_that_meV_per_cation": {"r²SCAN+rVV10": 131.9, "r²SCAN": 107.4, "PBEsol": 146.2, "LDA": 194.4, "one-shot HSE06": 82.2, "HSE06": 84.1}}, "r²SCAN+rVV10_stress": {"about": "The film's stress beyond its crystal's, as the mean of its two faces. It's positive where a face would shrink, and x is along the cell's first axis.", "surface_stress_N_per_m": {"xx": 0.45, "yy": -0.13, "xy": 0.05}}, "levels_eV": {"the_top's_vacuum_over_the_bottom's": {"r²SCAN+rVV10": 0.29, "r²SCAN": 0.29, "PBEsol": 0.27, "LDA": 0.27, "HSE06": 0.3}, "about_the_edges": "Against the vacuum beside each face. The film's own edges are its last filled and first empty levels, wherever in the film they lie. The crystal's edges are those of the bulk, placed by the mean potential at the middle layers' cations, so they leave out surface states and confinement.", "the_film's_own_edges": {"r²SCAN+rVV10": {"top": {"ionisation_energy": 6.74, "electron_affinity": 2.34}, "bottom": {"ionisation_energy": 6.45, "electron_affinity": 2.05}, "gap": 4.4}, "one-shot HSE06": {"top": {"ionisation_energy": 7.5, "electron_affinity": 1.89}, "bottom": {"ionisation_energy": 7.21, "electron_affinity": 1.6}, "gap": 5.61}, "HSE06": {"top": {"ionisation_energy": 7.45, "electron_affinity": 2.0}, "bottom": {"ionisation_energy": 7.15, "electron_affinity": 1.7}, "gap": 5.45}}, "the_crystal's_edges": {"r²SCAN+rVV10": {"top": {"ionisation_energy": 6.95, "electron_affinity": 1.75}, "bottom": {"ionisation_energy": 6.66, "electron_affinity": 1.46}, "gap": 5.19}, "one-shot HSE06": {"top": {"ionisation_energy": 7.7, "electron_affinity": 1.29}, "bottom": {"ionisation_energy": 7.41, "electron_affinity": 1.0}, "gap": 6.41}, "HSE06": {"top": {"ionisation_energy": 7.66, "electron_affinity": 1.36}, "bottom": {"ionisation_energy": 7.37, "electron_affinity": 1.06}, "gap": 6.31}}, "a_triplet's_energy_over_this_state_in_r²SCAN+rVV10": "about 4.7. "}, "r²SCAN+rVV10_structure": {"about": "Coordinations are Hoppe's effective ones, with their weighted bond lengths. An anion's charge is Bader's, with its hydrogens'. A face's anions are those down to 1.2 Å under its outer layer of cations. As cut, each layer has cations at more than one height, and the spacings are between the layers' mean heights, not between single planes.", "space_group_within_0.05_A": "P1", "its_cut_leaves_two_like_faces": true, "the_crystal": {"coordination": 5.8, "bond_A": 2.089, "bader_charge_e": 2.68, "anions": ["8 O on 3 cations at 2.10 Å, -1.34 e"]}, "layers_of_cations_from_the_top": {"coordination": [4.3, 5.5, 5.7, 5.5, 4.4], "bond_A": [2.001, 2.075, 2.084, 2.076, 2.004], "bader_charge_e": [2.55, 2.64, 2.67, 2.64, 2.56]}, "spacings_between_them_A": [1.921, 1.965, 1.74], "their_changes_from_the_crystal's_percent": [-7.5, 0.0, 2.2, -9.5], "each_face's_anions_and_any_foreign_ones_inside": {"top": ["3 O on 2 cations at 1.99 Å, -1.27 e", "2 O on 3 cations at 2.10 Å, -1.29 e"], "bottom": ["3 O on 2 cations at 1.99 Å, -1.28 e", "2 O on 3 cations at 2.10 Å, -1.30 e"]}, "cell_A": [[4.949, 0.0, 0.0], [0.0, 7.717, 0.0], [0.0, 0.0, 23.4]], "fractional_positions": {"O": "0.7121 0.4174 0.7000; 0.2758 0.0598 0.6832; 0.6925 0.7832 0.6572; 0.2051 0.3854 0.6273; 0.7880 0.1599 0.6148; 0.2613 0.7438 0.5946; 0.7685 0.5143 0.5663; 0.2814 0.0869 0.5474; 0.7234 0.8995 0.5366; 0.2287 0.4777 0.5102; 0.7260 0.2431 0.4872; 0.2162 0.8184 0.4628; 0.7720 0.6325 0.4521; 0.2633 0.2048 0.4330; 0.7590 0.9780 0.4024; 0.2894 0.5542 0.3832; 0.7051 0.3310 0.3716; 0.1924 0.9339 0.3426; 0.7730 0.6545 0.3140; 0.2006 0.2950 0.3000", "Hf": "0.9974 0.2451 0.6792; 0.4793 0.9631 0.6172; 0.0026 0.7109 0.5288; 0.5093 0.4368 0.4506; 0.0396 0.1585 0.3650", "Zr": "0.5469 0.5572 0.6361; 0.0128 0.2786 0.5461; 0.5037 0.0001 0.4703; 0.9766 0.7522 0.3805; 0.4947 0.4662 0.3175"}}, "notes_on_the_results": {"doubts": ["No barrier towards the lower film was calculated, so this one may only rest on a shoulder on the way there."]}, "run_times": ["a crystal's r²SCAN+rVV10 relaxation in VASP, with steps from PET-MAD, 5 runs (12 to 24 atoms): 246 to 776 s each on 16 vCPUs (AMD EPYC, Intel Xeon).", "a search of the faces with the learned potential PET-MAD, 2 runs (30 atoms): 217 to 448 s each on 16 vCPUs (Intel Xeon).", "a film's r²SCAN+rVV10 relaxation in VASP, with steps from PET-MAD, 2 runs (30 atoms): 446 to 450 s each on 16 vCPUs (AMD EPYC).", "relaxations with the learned potential PET-MAD, 2 runs (30 atoms): 26 to 43 s each on 8 vCPUs (AMD EPYC, Intel Xeon).", "a film's single points in VASP, in r²SCAN+rVV10, r²SCAN, PBEsol and the LDA, with Bader's charges by critic2 (30 atoms): 289 s on 16 vCPUs (Intel Xeon).", "a film's r²SCAN+rVV10 single point in VASP, as a triplet (30 atoms): 716 s on 16 vCPUs (AMD EPYC).", "a film's one-shot HSE06 single point in VASP, after one in r²SCAN+rVV10 (30 atoms): 344 s on 16 vCPUs (AMD EPYC).", "a film's HSE06 single point in VASP, after one in r²SCAN+rVV10 (30 atoms): 1,602 s on 32 vCPUs (Intel Xeon).", "a crystal's single points in VASP, in r²SCAN+rVV10, r²SCAN, PBEsol and the LDA, with Bader's charges by critic2 (12 atoms): 188 s on 8 vCPUs (AMD EPYC).", "a crystal's one-shot HSE06 single point in VASP, after one in r²SCAN+rVV10, 3 runs (12 atoms): 189 to 210 s each on 8 vCPUs (AMD EPYC).", "a crystal's HSE06 single point in VASP, after one in r²SCAN+rVV10 (12 atoms): 634 s on 16 vCPUs (Intel Xeon).", "a crystal's single points in VASP, in r²SCAN+rVV10, r²SCAN, PBEsol and the LDA, with Bader's charges by critic2, 2 runs (12 atoms): 199 to 322 s each on 16 vCPUs (AMD EPYC, Intel Xeon).", "a crystal's HSE06 single point in VASP, after one in r²SCAN+rVV10, 2 runs (12 atoms): 631 to 929 s each on 32 vCPUs (AMD EPYC, Intel Xeon)."]}